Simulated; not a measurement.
{"formula": "CaMg5", "space_group": "F-43m", "property": "electric field gradients and quadrupole couplings", "method": {"name": "r²SCAN", "program": "dft", "known_error": "In our tests on 74 crystals, 83 quadrupole couplings of various elements lay typically 10% from the measured ones, and within 25% four times in five, though small ones can be far off."}, "notes": ["The gradients are for atoms at rest. Vzz is the tensor's principal value of largest size. A coupling is the size of eQVzz/h, for the isotope's tabulated quadrupole moment Q (Stone, IAEA, INDC(NDS)-0833, 2021). A site's number counts its element's sites in the structure's order."], "values": {"sites": {"Ca": {"Vzz_1e21_V_per_m2": 0.0}, "Mg1": {"Vzz_1e21_V_per_m2": 0.0}, "Mg2": {"Vzz_1e21_V_per_m2": -0.69, "asymmetry": 0.0, "Vzz_axis": "along ⟨111⟩", "isotope": "25Mg", "quadrupole_coupling_size_MHz": 3.34, "highest_NQR_line_MHz": 1.0}}}, "structure": {"cell": {"a": 8.52}, "sites": [["Ca", "4a", 0, 0, 0], ["Mg", "4c", 0.25, 0.25, 0.25], ["Mg", "16e", 0.625, 0.625, 0.625]], "relaxed_in": "r²SCAN", "starting_structure": "a calculated one from the Alexandria database"}, "ground_state": {"method": "r²SCAN", "program": "dft", "energy_above_hull_meV_per_atom": 43, "magnetic_order": "none"}, "run_times": {"this_property": ["r²SCAN single point with electric field gradients, 2 runs (6 atoms): 9 s (14×14×14 k-mesh) and 23 s (11×11×11 k-mesh) on 4 vCPUs."]}}